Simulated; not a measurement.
{"formula": "Rb3Hg2ZnF9", "space_group": "P-3m1", "property": "relaxed structure and formation energy", "method": {"name": "r²SCAN", "program": "dft", "known_error": "On oxides and halides in our tests, it missed measured formation enthalpies by 0.07 eV per atom and volumes by 1% on average. Its competing phases and elements may have used any of our builds. Put on one zero, their energies agreed within 0.13 meV per atom in nine of ten, but about one magnetic run in fifty ended in another state."}, "notes": ["A learned potential took the relaxation's first steps, and DFT finished it. No distortion of lower symmetry was looked for, except any that an order of spins or orbitals brings, so the crystal may be unstable against one.", "The values with spin–orbit coupling rest on a further run, with no atom moved. All the others leave it out.", "The hull is built from a list of measured and predicted phases of these elements, in the same method. Most of those were relaxed by a learned potential and then loosely by DFT, which in a few left the potential's cell as it was.", "A label such as Rb1 counts that element's sites, in the structure's order.", "The formation energy is relative to bcc Rb, solid Hg, hcp Zn and F₂ molecules.", "Our list of phases has no other structure of this formula, so none was compared.", "The gap of a halide in r²SCAN is typically 25 to 35% too narrow, by our tests."], "values": {"formation_energy_eV_per_atom": -2.388, "energy_above_hull_meV_per_atom": 5, "cohesive_energy_eV_per_atom": 3.22, "band_gap_eV": 1.82, "gap_is_direct": false, "least_direct_gap_eV": 2.22, "density_g_per_cm3": 5.88, "volume_Å3_per_atom": 16.84, "magnetic_order": "none", "formation_energy_with_spin_orbit_eV_per_atom": -2.38, "band_gap_with_spin_orbit_eV": 1.74, "least_direct_gap_with_spin_orbit_eV": 2.13, "dimensions_of_bonding": 3, "is_polar": false, "nearest_neighbours_Å": {"Zn–F": 2.02, "Hg–F": 2.27, "Rb–F": 3.08}, "neighbours": {"Rb1": "12 F (6 at 3.10 and 6 at 3.12 Å) [RbF₁₂ cuboctahedron]", "Rb2": "12 F (3 at 3.08, 6 at 3.10 and 3 at 3.11 Å) [RbF₁₂ cuboctahedron]", "Hg": "6 F (3 at 2.27 and 3 at 2.28 Å) [HgF₆ octahedron, angles 86 to 93°]", "Zn": "6 F at 2.02 Å [ZnF₆ octahedron]", "F1": "2 Hg at 2.27 Å (180° apart) and 4 Rb (2 at 3.08 and 2 at 3.10 Å)", "F2": "1 Zn at 2.02 Å, 1 Hg at 2.28 Å (Zn–F–Hg 178°) and 4 Rb (2 at 3.10, 1 at 3.11 and 1 at 3.12 Å)"}, "shortest_distances_of_other_pairs_Å": {"Rb–Hg": 3.69, "Rb–Zn": 3.8}, "lowest_mixture_of_other_formulas": [{"formula": "Rb2HgZnF6", "space_group": "Fm-3m", "share_of_atoms": 0.667, "formation_energy_eV_per_atom": -2.502, "structure_is_from": "Alexandria"}, {"formula": "RbHgF3", "space_group": "Pnma", "share_of_atoms": 0.333, "formation_energy_eV_per_atom": -2.174, "structure_is_by_analogy": true}], "energy_above_that_mixture_meV_per_atom": 5}, "structure": {"cell": {"a": 6.191, "c": 7.609}, "sites": [["Rb", "1a", 0, 0, 0], ["Rb", "2d", "1/3", "2/3", 0.3301], ["Hg", "2d", "1/3", "2/3", 0.8154], ["Zn", "1b", 0, 0, 0.5], ["F", "3e", 0.5, 0, 0], ["F", "6i", 0.1546, 0.8454, 0.6523]], "relaxed_in": "r²SCAN", "before_relaxation": {"source": "a calculated one from the Alexandria database", "space_group": "P-3m1", "cell": {"a": 6.308, "c": 7.757}, "sites": [["Rb", "1a", 0, 0, 0], ["Rb", "2d", "1/3", "2/3", 0.3301], ["Hg", "2d", "1/3", "2/3", 0.8163], ["Zn", "1b", 0, 0, 0.5], ["F", "3e", 0.5, 0, 0], ["F", "6i", 0.1551, 0.8449, 0.6523]]}}, "notes_on_the_results": {"notes": ["Through its 6 F, Hg shares corners with 3 Hg (Hg–F–Hg 180°) and 3 Zn. Through its 6 F, Zn shares corners with 6 Hg. That count leaves out Rb.", "The RbHgF₃ in the mixture lies 11 meV per atom below a measured form, which is in space group Pm-3m (COD 1527534).", "The relaxed crystal is itself among the listed phases, one from Alexandria.", "No moments survive from a start with parallel spins.", "The band gap is indirect, from A to Γ. The least direct gap lies at a point near k = (0.06, 0, 0.13). Here k is in the reciprocal axes of the conventional cell."]}, "run_times": {"relaxation_and_ground_state": ["The learned potential PET-MAD, first guess at the structure, which DFT may not use (15 atoms): 19 s on 4 vCPUs (Intel Xeon).", "r²SCAN single point, 3 runs (15 atoms): from 5 s (36 k-points) to 11 s (36 k-points, spin-polarised) on 4 vCPUs, summing to 23 s.", "r²SCAN relaxation (15 atoms, 36 k-points, 4 steps): 9 s on 4 vCPUs (Intel Xeon).", "r²SCAN single point with band energies, 3 runs (15 atoms, 36 k-points): from 5 s (bands at 18 k-points) to 12 s (bands at 38 k-points) on 4 vCPUs, summing to 25 s.", "r²SCAN+SOC single point with band energies (15 atoms, 36 k-points, bands at 9 k-points): 9 s on 16 vCPUs (Intel Xeon).", "Together these used 7.5 vCPU-minutes."]}}